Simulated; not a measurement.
{"formula": "Pt2GaBi", "space_group": "P2_1/m", "property": "electric field gradients and quadrupole couplings", "method": {"name": "r²SCAN", "program": "dft", "known_error": "These runs use's own PAW data, which differ from the ground state's."}, "notes": ["Spin–orbit coupling is left out, which can move the gradients at and beside Pt and Bi. In our tests it moved some heavy elements' by next to nothing, and Bi's in Bi₂Se₃ by over half.", "We haven't compared a gradient at Pt with measurement, so the known error doesn't cover it."], "caution": "Some of these results are doubtful; see the notes after them.", "structure": {"cell": {"a": 4.124, "b": 5.561, "c": 6.836, "beta": 96.61}, "sites": [["Pt", "4f", 0.2061, 0.0039, 0.2028], ["Ga", "2e", 0.6799, 0.25, 0.0916], ["Bi", "2e", 0.2599, 0.25, 0.587]], "relaxed_in": "r²SCAN", "starting_structure": "a calculated one from the Alexandria database"}, "values": {"sites": {"Pt": {"Vzz_1e21_V_per_m2": -16.8, "asymmetry": 0.3}, "Ga": {"Vzz_1e21_V_per_m2": -6.83, "asymmetry": 0.58, "isotope": "69Ga", "quadrupole_coupling_size_MHz": 28.2, "highest_NQR_line_MHz": 14.9}, "Bi": {"Vzz_1e21_V_per_m2": -2.41, "asymmetry": 0.16, "Vzz_axis": "at 30° to its shortest bond (to Pt)", "isotope": "209Bi", "quadrupole_coupling_size_MHz": 24.6, "highest_NQR_line_MHz": 4.1}}}, "ground_state": {"method": "r²SCAN", "program": "dft", "energy_above_hull_meV_per_atom": 30, "magnetic_order": "none"}, "notes_on_the_results": {"notes": ["The gradients are for atoms at rest. Vzz is the tensor's principal value of largest size. A coupling is the size of eQVzz/h, for the isotope's tabulated quadrupole moment Q (Stone, IAEA, INDC(NDS)-0833, 2021, and for Bi arXiv:2503.19488).", "At Bi, a coarser mesh of k-points changes the gradient by 19%.", "By Löwdin's projections in the DFT code, Bi's p orbital along the axis of Vzz holds 1.01 electrons, and the two across it 1.01 each on average. These counts move charge from anions to cations, so they compare only between sites with like neighbours, and to about 0.03 electron. In our tests an imbalance of under 0.2 electron followed the gradient poorly.", "The gradient at Pt is what is left of large parts that cancel.", "At Pt and Ga, a coarser mesh of k-points may change the gradient by up to a quarter, or by 0.04 × 10²¹ V/m² where it is small."]}, "run_times": {"this_property": ["r²SCAN single point with electric field gradients (8 atoms, 2,592 k-points): 55 s on 16 vCPUs (Intel Xeon).", "r²SCAN single point with electric field gradients on a coarser k-mesh as a check (8 atoms, 1,232 k-points): 2.1 min on 4 vCPUs (Intel Xeon).", "r²SCAN single point (8 atoms, 576 k-points): 17 s on 16 vCPUs (AMD EPYC).", "Together these used 28 vCPU-minutes."]}}